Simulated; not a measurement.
{"formula": "Rb3AgSe2", "space_group": "R-3c", "property": "orbital make-up of the electronic states", "method": {"name": "r²SCAN+rVV10, with Löwdin's projections of the states", "program": "our DFT code", "known_error": "In our tests on 61 crystals, our DFT code and VASP agreed within 0.05 eV on a centre and 1 point on a share nine times in ten, but another choice of orbitals often changes a share by 10 to 60% of itself, and typically moves a centre by 0.1 eV, or by 0.3 for an early metal's d and 0.7 for a metal's p."}, "notes": ["Our DFT code projects the states on free atoms' orbitals, made orthogonal by Löwdin's method, and our own script averages over energy, so counts and shares are approximate.", "A shell's centre is the mean energy of the middle 80% of its filled states, over all its element's atoms, and its marks are the means around their 10% and 90% points. Its count includes its share of the bonds, so a formally empty shell has one too.", "Energies are from the valence-band top, and states are counted down to −12 eV, or −17 for Rb 4p and Se 4p. A shell may have gaps between its marks, so its centre is a mean and needn't be a level. Weight in a distant band can pull a mark far out, and the centre too.", "The shares of the highest filled and the lowest empty state are means over any states that are degenerate with them. Those within 0.3 eV can differ, since a flatter band nearby can outweigh that state.", "These states are calculated without spin–orbit coupling, which would split Rb 4p and Se 4p.", "The remaining notes are on the crystal's structure and ground state.", "r²SCAN+rVV10 puts Cu's and Ag's filled d levels too high, so such a compound's gap is typically 0.6 to 1.1 eV too narrow, and can close."], "caution": "Some of these results are doubtful; see the notes after them.", "structure": {"cell": {"a": 9.208, "c": 18.917}, "sites": [["Rb", "18e", 0.2819, 0, 0.25], ["Ag", "6b", 0, 0, 0], ["Se", "12c", 0, 0, 0.1296]], "relaxed_in": "r²SCAN+rVV10", "starting_structure": "a calculated one from the Open Quantum Materials Database"}, "values": {"filled_shells": {"Rb 4p": {"electrons_per_atom": 6.0, "centre_eV": -10.59, "lower_mark_eV": -10.9, "upper_mark_eV": -10.3}, "Ag 4d": {"electrons_per_atom": 9.8, "centre_eV": -3.28, "lower_mark_eV": -3.9, "upper_mark_eV": -2.3}, "Se 4p": {"electrons_per_atom": 5.2, "centre_eV": -0.68, "lower_mark_eV": -2.5, "upper_mark_eV": -0.1}}, "shares_within_0.3_eV_of_the_valence_band_top_percent": {"Se 4p": 85, "Ag 4d": 9, "the rest": 6}, "shares_within_0.3_eV_of_the_conduction_band_bottom_percent": {"Se 4p": 13, "Ag 4d": 6, "the rest": 81}, "shares_of_the_highest_filled_state_percent": {"Se 4p": 86, "Ag 4d": 9, "the rest": 5}, "shares_of_the_lowest_empty_state_percent": {"Se 4p": 10, "Ag 4d": 6, "the rest": 84}}, "ground_state": {"method": "r²SCAN+rVV10", "program": "our DFT code", "energy_above_hull_meV_per_atom": 1, "magnetic_order": "none"}, "notes_on_the_results": {"notes": ["The highest energy at which Rb 4p holds most of the states is −10.03 eV, and the next band begins 6.00 eV above that.", "The rest of the states lies in shells that aren't named, such as most elements' outer s, or in no orbital, as between the atoms. At the conduction-band bottom it is so large that the named shells are a poor description. Most metals' empty p shells aren't projected on, so their neighbours' counts and shares take in part of that weight."]}, "run_times": {"this_property": ["Our DFT code, r²SCAN+rVV10 single point with density of states (12 atoms, 4×4×4 k-mesh, 8×8×8 k-mesh for the density of states): 34 s on 16 vCPUs (AMD EPYC)."]}}